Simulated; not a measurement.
{"formula": "MgAg2Ga", "space_group": "P6_3/mmc", "property": "electric field gradients and quadrupole couplings", "method": {"name": "r²SCAN", "program": "dft", "known_error": "In our tests on 74 crystals, 83 quadrupole couplings of various elements lay typically 10% from the measured ones, and within 25% four times in five, though small ones can be far off."}, "notes": ["The gradients are for atoms at rest. Vzz is the tensor's principal value of largest size. A coupling is the size of eQVzz/h, for the isotope's tabulated quadrupole moment Q (Stone, IAEA, INDC(NDS)-0833, 2021)."], "caution": "Some of these results are doubtful; see the notes after them.", "structure": {"cell": {"a": 4.442, "c": 8.564}, "sites": [["Mg", "2c", "1/3", "2/3", 0.25], ["Ag", "4f", "1/3", "2/3", 0.5866], ["Ga", "2a", 0, 0, 0]], "relaxed_in": "r²SCAN", "starting_structure": "a calculated one from the Open Quantum Materials Database"}, "values": {"sites": {"Mg": {"Vzz_1e21_V_per_m2": -0.4, "asymmetry": 0.0, "isotope": "25Mg", "quadrupole_coupling_size_MHz": 1.91, "highest_NQR_line_MHz": 0.573}, "Ag": {"Vzz_1e21_V_per_m2": -2.05, "asymmetry": 0.0}, "Ga": {"Vzz_1e21_V_per_m2": 11.4, "asymmetry": 0.0, "Vzz_axis": "along c", "isotope": "69Ga", "quadrupole_coupling_size_MHz": 47.0, "highest_NQR_line_MHz": 23.5}}}, "ground_state": {"method": "r²SCAN", "program": "dft", "energy_above_hull_meV_per_atom": 9, "magnetic_order": "none"}, "notes_on_the_results": {"notes": ["By Löwdin's projections, Ga's p orbital along the axis of Vzz holds 0.78 electrons, and the two across it 1.07 each on average. These counts move charge from anions to cations, so they compare only between sites with like neighbours, and to about 0.03 electron. In our tests such counts followed large changes of a gradient, but not always those of about 10%.", "At Mg and Ag, a coarser mesh of k-points may change the gradient by up to a quarter, or by 0.04 × 10²¹ V/m² where it is small."]}, "run_times": {"this_property": ["r²SCAN single point with electric field gradients (8 atoms, 3,610 k-points): 17 s on 16 vCPUs (Intel Xeon).", "r²SCAN single point with electric field gradients (8 atoms, 1,568 k-points): 38 s on 4 vCPUs (Intel Xeon).", "r²SCAN single point (8 atoms, 726 k-points): 29 s on 4 vCPUs (Intel Xeon).", "Together these used 9.0 vCPU-minutes."]}}